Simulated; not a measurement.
{"formula": "Ba3NpTi2O9", "space_group": "P-3m1", "property": "Bader charges", "method": {"name": "r²SCAN+U (U = 1 eV on Np and 1.4 eV on Ti), with Bader's analysis of the density", "program": "our DFT code", "known_error": "In our tests on over 100 crystals, our DFT code's and VASP's mean charges of an element differed by 0.01 e in the median, and by about 0.3 e at most, in perchlorates, where our DFT code's match a calculation with all the electrons."}, "notes": ["A Bader charge is not an oxidation state: in a salt it's usually smaller, and in an alloy it also counts how the atoms share the space.", "Our own script averages the atoms' charges, and gives any maximum of the density on a bond between two like atoms of a non-metal or metalloid to those atoms.", "The values leave out spin–orbit coupling.", "The remaining notes are on the crystal's structure and ground state.", "The ground state's moments on neptunium are the spins alone, without the orbital moments that spin–orbit coupling brings. The real moments on neptunium, and their order, may be quite different, or they may vanish.", "With spin–orbit coupling a gap in r²SCAN+U is usually too narrow, so it needn't be nearer the real one than the gap without.", "r²SCAN+U can choose the wrong magnetic order, or give one to a crystal that really has none."], "values": {"mean_charges_e": {"Ba": 1.58, "Np": 2.45, "Ti": 2.37, "O": -1.32}, "mean_basin_volumes_Å3": {"Ba": 21.9, "Np": 15.4, "Ti": 6.9, "O": 13.1}}, "structure": {"cell": {"a": 5.833, "c": 7.216}, "sites": [["Ba", "1a", 0, 0, 0], ["Ba", "2d", "1/3", "2/3", 0.317], ["Np", "1b", 0, 0, 0.5], ["Ti", "2d", "1/3", "2/3", 0.8412], ["O", "3e", 0.5, 0, 0], ["O", "6i", 0.1762, 0.8238, 0.6831]], "relaxed_in": "r²SCAN+U (U = 1 eV on Np and 1.4 eV on Ti)", "starting_structure": "a calculated one from the Alexandria database"}, "ground_state": {"method": "r²SCAN+U", "program": "our DFT code", "energy_above_hull_meV_per_atom": 18, "magnetic_order": "antiferromagnetic"}, "run_times": {"this_property": ["Our DFT code, r²SCAN+U single point with Bader charges (30 atoms, 144 k-points, spin-polarised): 1.7 min on 16 vCPUs (Intel Xeon)."]}}